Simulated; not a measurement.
{"formula": "Hf4InGe7", "space_group": "I-4m2", "property": "relaxed structure and formation energy", "method": {"name": "r²SCAN", "program": "dft", "known_error": "On alloys and other crystals with few anions or none in our tests, it missed measured formation enthalpies by 0.05 eV per atom and volumes by 1.5% on average. Its competing phases and elements may have used any of our builds. Put on one zero, their energies agreed within 0.13 meV per atom in nine of ten, but about one magnetic run in fifty ended in another state."}, "notes": ["A learned potential took the relaxation's first steps, and DFT finished it. No distortion of lower symmetry was looked for, except any that an order of spins or orbitals brings, so the crystal may be unstable against one.", "The values with spin–orbit coupling rest on a further run, with no atom moved. All the others leave it out.", "The hull is built from a list of measured and predicted phases of these elements, in the same method. Most of those were relaxed by a learned potential and then loosely by DFT, which in a few left the potential's cell as it was.", "In our tests the cohesive energies of 22 transition metals missed by 0.4 eV per atom on average, and a compound carries its elements' errors in proportion.", "The states at the Fermi level are averaged over about 0.1 eV.", "A label such as Hf1 counts that element's sites, in the structure's order.", "Our list of phases has no other structure of this formula, so none was compared."], "structure": {"cell": {"a": 3.814, "c": 30.062}, "sites": [["Hf", "4e", 0, 0, 0.1788], ["Hf", "4f", 0, 0.5, 0.077], ["In", "2a", 0, 0, 0], ["Ge", "2b", 0, 0, 0.5], ["Ge", "2c", 0, 0.5, 0.25], ["Ge", "2d", 0, 0.5, 0.75], ["Ge", "4e", 0, 0, 0.3443], ["Ge", "4f", 0, 0.5, 0.5947]], "relaxed_in": "r²SCAN", "before_relaxation": {"source": "a guess, made by putting other elements into a structure that a learned potential had relaxed, and scaling its cell", "space_group": "I-4m2", "cell": {"a": 3.82, "c": 29.626}, "sites": [["Hf", "4e", 0, 0, 0.1783], ["Hf", "4f", 0, 0.5, 0.0781], ["In", "2a", 0, 0, 0], ["Ge", "2b", 0, 0, 0.5], ["Ge", "2c", 0, 0.5, 0.25], ["Ge", "2d", 0, 0.5, 0.75], ["Ge", "4e", 0, 0, 0.3438], ["Ge", "4f", 0, 0.5, 0.5952]]}}, "values": {"formation_energy_eV_per_atom": -0.444, "energy_above_hull_meV_per_atom": 30, "cohesive_energy_eV_per_atom": 5.03, "band_gap_eV": 0.0, "states_at_fermi_level_per_eV_per_atom": 0.24, "unenhanced_sommerfeld_coefficient_mJ_per_K2_per_mol_of_atoms": 0.56, "density_g_per_cm3": 10.15, "volume_Å3_per_atom": 18.22, "magnetic_order": "none", "formation_energy_with_spin_orbit_eV_per_atom": -0.444, "band_gap_with_spin_orbit_eV": 0.0, "states_at_fermi_level_with_spin_orbit_per_eV_per_atom": 0.23, "dimensions_of_bonding": 3, "is_polar": false, "nearest_neighbours_Å": {"Ge–Ge": 2.64, "In–Ge": 2.7, "Hf–Ge": 2.75}, "neighbours": {"Hf1": "10 Ge (4 at 2.79, 4 at 2.87 and 2 at 3.17 Å) and 2 Hf at 3.60 Å", "Hf2": "8 Ge (4 at 2.75, 2 at 3.00 and 2 at 3.04 Å), 2 In at 3.00 Å and 2 Hf at 3.60 Å", "In": "8 Ge (4 at 2.70 and 4 at 3.43 Å) and 4 Hf at 3.00 Å", "Ge1": "4 In at 2.70 Å and 4 Hf at 3.00 Å", "Ge2 and Ge3": "4 Ge at 2.70 Å and 4 Hf at 2.87 Å", "Ge4": "2 Ge at 2.64 Å and 6 Hf (4 at 2.79 and 2 at 3.04 Å)", "Ge5": "2 Ge at 2.64 Å, 6 Hf (4 at 2.75 and 2 at 3.17 Å) and 2 In at 3.43 Å"}, "shortest_distances_of_other_pairs_Å": {"In–In": 3.81}, "lowest_mixture_of_other_formulas": [{"formula": "HfGe2", "space_group": "Cmcm", "share_of_atoms": 0.792, "formation_energy_eV_per_atom": -0.479, "structure_is_from": "the Materials Project"}, {"formula": "Hf5Ge4", "space_group": "Pnma", "share_of_atoms": 0.125, "formation_energy_eV_per_atom": -0.763, "structure_is_from": "the Materials Project"}, {"formula": "In", "share_of_atoms": 0.083}], "energy_above_that_mixture_meV_per_atom": 30}, "notes_on_the_results": {"notes": ["The formation energy is relative to hcp Hf, tetragonal In and diamond Ge.", "No lower state came from starting with parallel spins."]}, "run_times": {"relaxation_and_ground_state": ["The learned potential PET-MAD, first guess at the structure, which DFT may not use (12 atoms): 12 s on 4 vCPUs (AMD EPYC).", "r²SCAN single point, 5 runs (12 atoms): from 22 s (243 k-points, light settings) to 51 s (243 k-points, spin-polarised, light settings) on 4 vCPUs (Intel Xeon), summing to 3.0 min.", "r²SCAN relaxation (12 atoms, 200 k-points, 5 steps): 23 s on 16 vCPUs (Intel Xeon).", "r²SCAN single point with band energies (12 atoms, 200 k-points, bands at 119 k-points): 31 s on 16 vCPUs (Intel Xeon).", "r²SCAN single point with density of states (12 atoms, 81 k-points, 648-point k-mesh for the density of states): 41 s on 4 vCPUs (Intel Xeon).", "r²SCAN+SOC single point with density of states (12 atoms, 81 k-points, 648-point k-mesh for the density of states): 90 s on 16 vCPUs (Intel Xeon).", "Together these used 54 vCPU-minutes."]}}